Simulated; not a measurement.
{"series": "Au adatoms on Al(111), under strain", "what_changes": "the biaxial strain", "about": "These values are gathered from the members' own records, and the series may have further members that aren't given here. A pair of members is compared in the methods that have both. The methods disagree on it if two put it in opposite orders, each by more than any stated margin, and it's otherwise too close to tell if one is within that margin. Signs are counted likewise. A percentage is null where the mean size is within the margin. Agreement between methods doesn't show that they're right.", "quantities": [{"quantity": "barrier for hopping, in the easiest direction, in eV", "methods_and_checks": [{"for": ["3% of biaxial compression", "1.5% of biaxial compression", "1.5% of biaxial tension", "3% of biaxial tension"], "about": "Plane-wave PAW in the DFT code. Sites and paths were searched on a learned potential that was corrected to each member's first method, and were converged in every semilocal one, while any hybrid's values are single points. A barrier for hopping is the highest saddle on the lowest route that was found from the adatom's lowest site to a copy of it, less that site's energy. On flat faces, mostly of metals, r²SCAN+rVV10's barriers have a median error of 26% against 87 measurements, which misses our mark of 20%. No strained, capped, alloyed or partly covered metal was among them."}, {"for": ["no strain"], "about": "Plane-wave PAW in the DFT code. Sites and paths were searched on a learned potential that was corrected to each member's first method, and were converged in every semilocal one, while any hybrid's values are single points. A barrier for hopping is the highest saddle on the lowest route that was found from the adatom's lowest site to a copy of it, less that site's energy. On flat faces, mostly of metals, r²SCAN+rVV10's barriers have a median error of 26% against 87 measurements, which misses our mark of 20%."}], "members": [{"member": "3% of biaxial compression", "r²SCAN+rVV10": 0.124, "PBEsol": 0.094, "RPBE": 0.114}, {"member": "1.5% of biaxial compression", "r²SCAN+rVV10": 0.128, "PBEsol": 0.095, "RPBE": 0.117}, {"member": "no strain", "r²SCAN+rVV10": 0.134, "PBEsol": 0.101, "RPBE": 0.127}, {"member": "1.5% of biaxial tension", "r²SCAN+rVV10": 0.13, "PBEsol": 0.087, "RPBE": 0.119}, {"member": "3% of biaxial tension", "r²SCAN+rVV10": 0.108, "PBEsol": 0.063, "RPBE": 0.11}], "agreement": {"margin": 0.02, "all methods": {"on_each_member's_sign": {"agree": 5, "disagree": 0}, "on_each_pair's_order": {"agree": 0, "disagree": 0, "too_close_to_tell": 10}}, "PBEsol against r²SCAN+rVV10": {"on_each_member's_sign": {"agree": 5, "disagree": 0}, "on_each_pair's_order": {"agree": 2, "disagree": 0, "too_close_to_tell": 8}, "mean_difference": -0.0368, "mean_absolute_difference_as_percent_of_the_mean_size": 29.5, "mean_absolute_difference_in_changes_between_members_as_percent_of_their_mean_size": null}, "RPBE against r²SCAN+rVV10": {"on_each_member's_sign": {"agree": 5, "disagree": 0}, "on_each_pair's_order": {"agree": 0, "disagree": 0, "too_close_to_tell": 10}, "mean_difference": -0.0074, "mean_absolute_difference_as_percent_of_the_mean_size": 6.6, "mean_absolute_difference_in_changes_between_members_as_percent_of_their_mean_size": null}}}, {"quantity": "barrier for exchange with a surface atom, in eV", "methods_and_checks": [{"for": ["3% of biaxial compression", "1.5% of biaxial compression", "1.5% of biaxial tension", "3% of biaxial tension"], "about": "Plane-wave PAW in the DFT code. Sites and paths were searched on a learned potential that was corrected to each member's first method, and were converged in every semilocal one, while any hybrid's values are single points. In an exchange the adatom takes a surface atom's place, and that atom becomes the adatom. On flat faces, mostly of metals, r²SCAN+rVV10's barriers have a median error of 26% against 87 measurements, which misses our mark of 20%. No strained, capped, alloyed or partly covered metal was among them."}, {"for": ["no strain"], "about": "Plane-wave PAW in the DFT code. Sites and paths were searched on a learned potential that was corrected to each member's first method, and were converged in every semilocal one, while any hybrid's values are single points. In an exchange the adatom takes a surface atom's place, and that atom becomes the adatom. On flat faces, mostly of metals, r²SCAN+rVV10's barriers have a median error of 26% against 87 measurements, which misses our mark of 20%."}], "members": [{"member": "3% of biaxial compression", "r²SCAN+rVV10": 0.574, "PBEsol": 0.529, "RPBE": 0.56}, {"member": "1.5% of biaxial compression", "r²SCAN+rVV10": 0.689, "PBEsol": 0.618, "RPBE": 0.631}, {"member": "no strain", "r²SCAN+rVV10": 0.622, "PBEsol": 0.549, "RPBE": 0.552}, {"member": "1.5% of biaxial tension", "r²SCAN+rVV10": 0.538, "PBEsol": 0.458, "RPBE": 0.465}, {"member": "3% of biaxial tension", "r²SCAN+rVV10": 0.427, "PBEsol": 0.331, "RPBE": 0.343}], "agreement": {"margin": 0.02, "all methods": {"on_each_member's_sign": {"agree": 5, "disagree": 0}, "on_each_pair's_order": {"agree": 9, "disagree": 0, "too_close_to_tell": 1}}, "PBEsol against r²SCAN+rVV10": {"on_each_member's_sign": {"agree": 5, "disagree": 0}, "on_each_pair's_order": {"agree": 9, "disagree": 0, "too_close_to_tell": 1}, "mean_difference": -0.073, "mean_absolute_difference_as_percent_of_the_mean_size": 12.8, "mean_absolute_difference_in_changes_between_members_as_percent_of_their_mean_size": 18.3}, "RPBE against r²SCAN+rVV10": {"on_each_member's_sign": {"agree": 5, "disagree": 0}, "on_each_pair's_order": {"agree": 9, "disagree": 0, "too_close_to_tell": 1}, "mean_difference": -0.0598, "mean_absolute_difference_as_percent_of_the_mean_size": 10.5, "mean_absolute_difference_in_changes_between_members_as_percent_of_their_mean_size": 25.5}}}, {"quantity": "adsorption energy, in eV", "methods_and_checks": ["Plane-wave PAW in the DFT code. Sites and paths were searched on a learned potential that was corrected to each member's first method, and were converged in every semilocal one, while any hybrid's values are single points. An adsorption energy is from the clean slab and the free atom, and is negative where the atom binds. Against 26 measured adsorption energies of metal atoms, nearly all on metals, r²SCAN+rVV10's median error is 26% (0.53 eV; always guessing the measured median gives 15%), and it binds too strongly in 21. That misses our mark of 10%."], "members": [{"member": "3% of biaxial compression", "r²SCAN+rVV10": -3.473, "PBEsol": -3.561, "RPBE": -2.7}, {"member": "1.5% of biaxial compression", "r²SCAN+rVV10": -3.634, "PBEsol": -3.717, "RPBE": -2.844}, {"member": "no strain", "r²SCAN+rVV10": -3.699, "PBEsol": -3.773, "RPBE": -2.879}, {"member": "1.5% of biaxial tension", "r²SCAN+rVV10": -3.768, "PBEsol": -3.849, "RPBE": -2.964}, {"member": "3% of biaxial tension", "r²SCAN+rVV10": -3.87, "PBEsol": -3.93, "RPBE": -3.007}], "agreement": {"margin": 0.02, "all methods": {"on_each_member's_sign": {"agree": 5, "disagree": 0}, "on_each_pair's_order": {"agree": 10, "disagree": 0}}, "PBEsol against r²SCAN+rVV10": {"on_each_member's_sign": {"agree": 5, "disagree": 0}, "on_each_pair's_order": {"agree": 10, "disagree": 0}, "mean_difference": -0.0772, "mean_absolute_difference_as_percent_of_the_mean_size": 2.1, "mean_absolute_difference_in_changes_between_members_as_percent_of_their_mean_size": 7.0}, "RPBE against r²SCAN+rVV10": {"on_each_member's_sign": {"agree": 5, "disagree": 0}, "on_each_pair's_order": {"agree": 10, "disagree": 0}, "mean_difference": 0.81, "mean_absolute_difference_as_percent_of_the_mean_size": 22.0, "mean_absolute_difference_in_changes_between_members_as_percent_of_their_mean_size": 22.6}}}]}